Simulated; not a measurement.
{"compound": "Ru(C16H20)", "formula": "C16H20Ru", "g_per_mol": 313.4, "ligands_with_charges_guessed_from_their_bond_lengths": {"C16H20": "CC(C)(c1ccc[cH-]1)C(C)(C)c1ccc[cH-]1, bound by 10 C"}, "crystal": "The start is a measured structure (at 150 K, David E. Herbert et al., 2008, doi:10.1021/ja077334+; COD 4111376). As it's used here, it's in P2_1/c and is made of molecules, with 12 C16H20Ru in a primitive cell.", "method": "Plane-wave PAW DFT in VASP 6.6.1, at 520 eV, without spin–orbit coupling. rev-vdW-DF2 relaxed the crystal, with its cell and in its starting symmetry unless a mode at Γ proved clearly unstable, and the free molecule. r²SCAN-D4, r²SCAN+rVV10 and, in all but the dearest crystals, PBE0-D4 are single points on those structures. The compound is taken to stay this crystal and to evaporate whole: melting, other crystal forms, the loss of a ligand and decomposition weren't calculated, so a value doesn't show that it can be sublimed. Each molecule is in a cube that keeps it over 9 Å from its images, with a dipole correction. The crystal's k-mesh is 2×1×1 for its energies, in a primitive cell of 7.7×15.2×32.6 Å, and repeats over at least 10.5 Å for its relaxation. PBE0's exact exchange is cut off at 7 Å in both phases. No larger or smaller molecule was tried in the vapour. Its vibrations weren't calculated, so it has no vapour pressure, and the crystal's stability is untested.", "known_errors": ["In a check against measurements, rev-vdW-DF2 met our marks for enthalpies and temperatures, but missed our mark for changes between like compounds. They're mostly halides, carbonyls, cyclopentadienyls and β-diketonates, with no amide or alkoxide. Some vibrations, single points and gases' shapes were redone after its first scores.", "On 69 measured crystals the enthalpy's mean error was 13% in rev-vdW-DF2, 13% in r²SCAN-D4, 19% in r²SCAN+rVV10 and 11% in PBE0-D4, with biases of +8%, +3%, +17% and +3%. Part of that is the measurements', as two of one compound differ by 13% on average, in the 39 that have several. In rev-vdW-DF2 the change between 92 like pairs was off by 14 kJ/mol (81% of its mean size), with the right sign in 40 of the 53 changes of 10 kJ/mol or more.", "On 29, the kelvins at which a measured pressure is reached were off by 8%, 12%, 8% and 12%, in that order of methods, and the pressures by a mean 1.0, 1.6, 1.0 and 1.7 powers of ten. For the 16 metal-organics, hypothetical packings included, log10 of the calculated pressure over the measured one averaged +1.2, +1.9, +0.1 and +2.4, and 9 M(acac)3's entropies of sublimation were 12 to 20% too high, which r²SCAN+rVV10's high enthalpies offset.", "Hypothetical packings were off by 24% in 25 enthalpies and 15% in 6 temperatures, in rev-vdW-DF2. The worst temperature, ZrBr4's, was off by -44%.", "A second DFT program, our DFT code, repeated 44 early crystals' static energies on the same structures. It differed by a mean 1.5% in r²SCAN+rVV10, but was always lower in rev-vdW-DF2: by 4 to 7% for compounds with carbon, and by up to 18% for halides.", "In small crystals, 680 eV (six tested) or finer grids (five) moved the static energies by 0.6% at most. Another 3 Å on the least vacuum and the mesh's least repeat (eleven) moved them by up to 0.3%, or 2% in SbI3. A larger cell for the vibrations moved six crystals' entropies by up to 1.6%, and their lowest optical modes by up to 7%, but in 39 whose first cell had forces of over 0.04 eV/Å it moved the entropy by up to 6%, and in 17 of those a low mode by 10 to 58%. ", "For a random 30 early molecules of over 35 atoms, a longer search of the gas's shapes, from another seed, gained at most 0.6 kJ/mol (0.3% of the static energy). "], "spin": {"net_unpaired_electrons": "0", "about": "No other spin of the crystal's own molecule was calculated."}, "sublimation": [{"change": "Ru(C16H20), crystal → Ru(C16H20), gas", "static_energy_kJ_per_mol": {"rev-vdW-DF2": 110.8, "r²SCAN-D4": 98.4, "r²SCAN+rVV10": 116.2, "PBE0-D4": 94.1, "range": "22.1 kJ/mol, 21% of their mean size"}, "enthalpy_at_298_K_kJ_per_mol_guessed_as_2RT_less": {"rev-vdW-DF2": 105.9, "r²SCAN-D4": 93.5, "r²SCAN+rVV10": 111.3, "PBE0-D4": 89.1, "range": "22.2 kJ/mol, 22% of their mean size"}}], "parts_of_the_first_static_energy_kJ_per_mol": {"parting_the_rigid_molecules_in_rev-vdW-DF2": 112.2, "their_relaxing_in_the_gas_in_rev-vdW-DF2": -1.4, "the_D4_term_of_r²SCAN-D4": 64.3, "the_D4_term_of_PBE0-D4": 102.5}, "in_rev-vdW-DF2": {"mean_bonds_Å": {"measured": {"Ru–C": 2.166}, "relaxed_crystal": {"Ru–C": 2.174}, "gas": {"Ru–C": 2.173}}, "crystal": {"density_g_per_cm3": 1.651, "short_contacts_between_molecules_Å": {"C···H": 2.61, "H···H": 2.09, "C···C": 3.35, "Ru···C": 4.1}, "space_group": "P2_1/c", "hall_symbol": "-P 2ybc", "cell_Å_and_degrees": [7.653, 32.628, 15.155, 90.0, 91.267, 90.0], "fractional_sites": "Ru 0.2324 0.4946 0.8537; Ru 0.2662 0.6567 0.1525; Ru 0.7285 0.6635 0.8707; C 0.4100 0.4648 0.5945; C 0.5080 0.5297 0.6638; C 0.1680 0.5505 0.5981; C 0.0491 0.4808 0.6213; C 0.3723 0.4951 0.6695; C 0.1751 0.5131 0.6603; C 0.4731 0.4633 0.9089; C 0.3479 0.4326 0.8833; C 0.1011 0.5525 0.8952; C 0.9716 0.5208 0.8890; C 0.5090 0.4877 0.8327; C 0.3054 0.4381 0.7913; C 0.1814 0.5563 0.8106; C 0.9718 0.5050 0.8007; C 0.4014 0.4731 0.7588; C 0.1059 0.5260 0.7513; C 0.3270 0.7147 0.4058; C 0.4592 0.6463 0.3841; C 0.1027 0.6264 0.4136; C 0.9903 0.6899 0.3443; C 0.3259 0.6770 0.3447; C 0.1323 0.6568 0.3377; C 0.5217 0.6849 0.1140; C 0.3858 0.7151 0.1073; C 0.1621 0.5938 0.1247; C 0.0302 0.6229 0.0995; C 0.5266 0.6698 0.2030; C 0.3085 0.7191 0.1928; C 0.2057 0.5999 0.2165; C 0.9920 0.6472 0.1756; C 0.3906 0.6899 0.2528; C 0.1042 0.6340 0.2491; C 0.8723 0.7196 0.6253; C 0.0278 0.6575 0.6778; C 0.5344 0.6839 0.6409; C 0.7152 0.6246 0.6000; C 0.8629 0.6836 0.6907; C 0.6872 0.6567 0.6729; C 0.9313 0.7031 0.9391; C 0.7762 0.7266 0.9214; C 0.6520 0.5979 0.8911; C 0.4983 0.6229 0.8944; C 0.9907 0.6874 0.8565; C 0.7407 0.7260 0.8277; C 0.7323 0.6043 0.8073; C 0.4831 0.6447 0.8121; C 0.8703 0.7004 0.7862; C 0.6315 0.6344 0.7578; H 0.5496 0.4562 0.5973; H 0.3829 0.4788 0.5293; H 0.3330 0.4364 0.5989; H 0.6406 0.5173 0.6749; H 0.4891 0.5540 0.7130; H 0.5042 0.5439 0.5980; H 0.0308 0.5600 0.5875; H 0.2212 0.5430 0.5330; H 0.2401 0.5770 0.6252; H 0.0461 0.4526 0.6609; H 0.0839 0.4726 0.5535; H 0.9151 0.4934 0.6184; H 0.5358 0.4667 0.9739; H 0.2984 0.4081 0.9243; H 0.1283 0.5720 0.9521; H 0.8856 0.5113 0.9418; H 0.5973 0.5139 0.8316; H 0.2112 0.4195 0.7539; H 0.2853 0.5778 0.7955; H 0.8901 0.4800 0.7764; H 0.4623 0.7257 0.4149; H 0.2774 0.7068 0.4715; H 0.2483 0.7402 0.3791; H 0.5904 0.6604 0.3859; H 0.4666 0.6179 0.3456; H 0.4275 0.6383 0.4524; H 0.1288 0.6409 0.4783; H 0.1851 0.5989 0.4092; H 0.9651 0.6162 0.4120; H 0.8601 0.6759 0.3341; H 0.0030 0.7144 0.2951; H 0.9926 0.7043 0.4099; H 0.6061 0.6753 0.0606; H 0.3512 0.7329 0.0489; H 0.2169 0.5700 0.0836; H 0.9655 0.6257 0.0349; H 0.6126 0.6456 0.2275; H 0.2027 0.7398 0.2093; H 0.3043 0.5824 0.2534; H 0.8982 0.6723 0.1770; H 0.9994 0.7352 0.6327; H 0.7694 0.7426 0.6355; H 0.8616 0.7086 0.5565; H 0.1445 0.6762 0.6929; H 0.0368 0.6473 0.6089; H 0.0330 0.6302 0.7204; H 0.4155 0.6650 0.6331; H 0.5609 0.6974 0.5761; H 0.5057 0.7090 0.6866; H 0.5894 0.6098 0.5831; H 0.8072 0.6004 0.6207; H 0.7637 0.6390 0.5393; H 0.9975 0.6987 0.0029; H 0.7011 0.7431 0.9701; H 0.6983 0.5762 0.9410; H 0.4077 0.6247 0.9489; H 0.1037 0.6675 0.8492; H 0.6321 0.7416 0.7942; H 0.8512 0.5893 0.7862; H 0.3814 0.6668 0.7951"}, "gas": {"Ru(C16H20)": {"search": "The learned potential OrbMol-v2 relaxed 16 shaken starts, with any groups turned, and no other isomer tried. DFT relaxed the shape that it has in the crystal's start, and the potential's lowest. They ended within 0.3 kJ/mol.", "ligand_atoms_at_bonding_distance": "Ru has 10 C", "dipole_D": 1.34, "structure_Å": "Ru 0.028 -1.036 -0.004; C -1.621 2.875 -0.671; C 0.434 2.232 -1.878; C 1.464 2.952 0.696; C -0.553 2.190 1.897; C -0.468 1.853 -0.689; C 0.368 1.870 0.705; C -1.205 -1.767 -1.737; C -2.041 -1.653 -0.582; C 2.127 -1.546 0.568; C 1.298 -1.714 1.722; C -0.620 -0.482 -1.988; C -1.980 -0.292 -0.122; C 1.993 -0.186 0.119; C 0.646 -0.465 1.984; C -1.059 0.449 -0.962; C 1.034 0.497 0.966; H -2.105 2.890 -1.661; H -1.253 3.892 -0.462; H -2.392 2.625 0.070; H -0.137 2.149 -2.816; H 1.319 1.586 -1.965; H 0.777 3.273 -1.794; H 1.947 2.985 1.686; H 1.042 3.950 0.495; H 2.248 2.751 -0.047; H -1.402 1.496 1.978; H -0.951 3.211 1.821; H 0.022 2.129 2.834; H -1.061 -2.658 -2.342; H -2.655 -2.441 -0.152; H 2.783 -2.296 0.132; H 1.203 -2.617 2.320; H 0.073 -0.258 -2.795; H -2.519 0.101 0.739; H 2.510 0.242 -0.737; H -0.058 -0.285 2.793"}}}, "run_times": ["r²SCAN single point on a molecule, to choose its spin, in VASP (37 atoms): 58 s on 16 vCPUs (AMD EPYC).", "rev-vdW-DF2 relaxation of a crystal and its cell in VASP, 2 runs (444 atoms): 6,965 to 11,515 s each on 32 vCPUs (AMD EPYC).", "single points on a crystal, up to r²SCAN+rVV10, in VASP (444 atoms): 4,307 s on 32 vCPUs (AMD EPYC).", "single points on a crystal, up to PBE0, in VASP (444 atoms): 23,646 s on 32 vCPUs (Intel Xeon).", "rev-vdW-DF2 single point on a molecule in its crystal's shape, in VASP, 3 runs (37 atoms): 95 to 117 s each on 16 vCPUs (AMD EPYC, Intel Xeon).", "a search of a molecule's shapes, with the learned potential OrbMol-v2 (37 atoms): 83 s on 8 vCPUs (Intel Xeon).", "rev-vdW-DF2 relaxation of a molecule in VASP, 2 runs (37 atoms): 578 to 692 s each on 16 vCPUs (AMD EPYC).", "single points on a molecule, up to r²SCAN+rVV10, in VASP (37 atoms): 304 s on 16 vCPUs (Intel Xeon).", "single points on a molecule, up to PBE0, in VASP (37 atoms): 192 s on 16 vCPUs (AMD EPYC)."]}